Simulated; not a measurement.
{"formula": "YAgSnTe3", "space_group": "Cmcm", "property": "relaxed structure and formation energy", "method": {"name": "r²SCAN+rVV10", "program": "our DFT code"}, "notes": ["A learned potential took the relaxation's first steps, and DFT finished it. No distortion of lower symmetry was looked for, except any that an order of spins or orbitals brings, so the crystal may be unstable against one.", "The values with spin–orbit coupling rest on a further run, with no atom moved. All the others leave it out. In our tests on six compounds, our DFT code and VASP differed by 0.01 eV per atom on average in the coupling's effect on the formation energy.", "The hull is built from a list of measured and predicted phases of these elements, in the same method. Most of those were relaxed by a learned potential and then loosely by DFT, which in a few left the potential's cell as it was.", "In our tests the cohesive energies of 22 transition metals missed by 0.4 eV per atom on average, and a compound carries its elements' errors in proportion.", "A label such as Te1 counts that element's sites, in the structure's order.", "The formation energy is relative to fcc Ag, hcp Y (ferromagnetic in r²SCAN+rVV10, unlike the real metal; the moments lower that metal by about 40 meV per Y atom), grey Sn and trigonal Te.", "Our list of phases has no other structure of this formula, so none was compared.", "r²SCAN+rVV10 puts Cu's and Ag's filled d levels too high, so such a compound's gap is typically 0.6 to 1.1 eV too narrow, and can close."], "caution": "Some of these results are doubtful; see the notes after them.", "structure": {"cell": {"a": 4.31, "b": 14.525, "c": 11.168}, "sites": [["Ag", "4c", 0, 0.4746, 0.25], ["Y", "4a", 0, 0, 0], ["Sn", "4c", 0, 0.7681, 0.25], ["Te", "4c", 0, 0.098, 0.25], ["Te", "8f", 0, 0.3532, 0.0584]], "relaxed_in": "r²SCAN+rVV10", "before_relaxation": {"source": "a calculated one from the Open Quantum Materials Database", "space_group": "Cmcm", "cell": {"a": 4.311, "b": 14.706, "c": 11.184}, "sites": [["Ag", "4c", 0, 0.4719, 0.25], ["Y", "4a", 0, 0, 0], ["Sn", "4c", 0, 0.7697, 0.25], ["Te", "4c", 0, 0.0971, 0.25], ["Te", "8f", 0, 0.3521, 0.0555]]}}, "values": {"formation_energy_eV_per_atom": -0.764, "energy_above_hull_meV_per_atom": 54, "cohesive_energy_eV_per_atom": 3.85, "band_gap_eV": 0.41, "gap_is_direct": false, "least_direct_gap_eV": 1.12, "density_g_per_cm3": 6.63, "volume_Å3_per_atom": 29.14, "magnetic_order": "none", "formation_energy_with_spin_orbit_eV_per_atom": -0.754, "band_gap_with_spin_orbit_eV": 0.31, "least_direct_gap_with_spin_orbit_eV": 1.06, "dimensions_of_bonding": 3, "is_polar": false, "nearest_neighbours_Å": {"Ag–Te": 2.77, "Y–Te": 3.1, "Sn–Te": 3.28}, "neighbours": {"Ag": "4 Te (2 at 2.77 and 2 at 2.80 Å), 4 Y at 3.55 Å and 2 Sn at 3.69 Å [AgTe₄ tetrahedron, angles 100 to 114°]", "Y": "6 Te (4 at 3.10 and 2 at 3.13 Å) and 4 Ag at 3.55 Å [YTe₆ octahedron, angles 83 to 97°]", "Sn": "8 Te (6 at 3.28 and 2 at 3.87 Å) and 2 Ag at 3.69 Å", "Te1": "2 Ag at 2.80 Å (100° apart), 2 Y at 3.13 Å and 2 Sn at 3.28 Å", "Te2": "1 Ag at 2.77 Å, 2 Y at 3.10 Å and 3 Sn (2 at 3.28 and 1 at 3.87 Å)"}, "lowest_mixture_of_other_formulas": [{"formula": "Y2Te3", "space_group": "Fddd", "share_of_atoms": 0.417, "formation_energy_eV_per_atom": -1.685, "structure_is_from": "the Materials Project"}, {"formula": "AgSnTe2", "space_group": "R-3m", "share_of_atoms": 0.333, "formation_energy_eV_per_atom": -0.208, "structure_is_by_analogy": true}, {"formula": "SnTe", "space_group": "Fm-3m", "share_of_atoms": 0.167, "formation_energy_eV_per_atom": -0.283, "structure_is_from": "the Materials Project"}, {"formula": "Ag", "share_of_atoms": 0.083}], "energy_above_that_mixture_meV_per_atom": 54}, "notes_on_the_results": {"notes": ["With a gap as narrow as this crystal's, r²SCAN+rVV10 can put the wrong valley lowest, as it does in Ge.", "Through its 4 Te, Ag shares edges with 4 Y and 3 Sn, and corners with 2 Ag (Ag–Te–Ag 100°) and 4 Sn. Through its 6 Te, Y shares edges with 4 Ag, 2 Y and 6 Sn, and corners with 2 Y (Y–Te–Y 126°) and 4 Sn. Through its 8 Te, Sn shares faces with 2 Sn, edges with 3 Ag, 6 Y and 4 Sn, and corners with 4 Ag and 4 Y.", "No moments survive from a start with parallel spins.", "The band gap is indirect, from a point near k = (0.14, 0, 0.01) to the zone-boundary point k = (0.5, 0.5, 0). The least direct gap lies at the zone-boundary point k = (0.5, 0.5, 0). Here k is in the reciprocal axes of the conventional cell."], "on_the_method": {"known_error": "On compounds with a large volume per atom in our tests, it missed measured formation enthalpies by 0.06 eV per atom and volumes by 1.7% on average. Its competing phases and elements may have used any of our builds. Put on one zero, their energies agreed within 0.13 meV per atom in nine of ten, but about one magnetic run in fifty ended in another state."}}, "run_times": {"relaxation_and_ground_state": ["The learned potential PET-MAD, first guess at the structure, which DFT may not use (12 atoms): 16 s on 4 vCPUs (AMD EPYC).", "Our DFT code, r²SCAN+rVV10 single point, 2 runs (12 atoms): 15 s (48 k-points) and 31 s (24 k-points, spin-polarised) on 4 vCPUs (Intel Xeon).", "Our DFT code, r²SCAN+rVV10 single point (12 atoms, 160 k-points): 9 s on 16 vCPUs (AMD EPYC).", "Our DFT code, r²SCAN+rVV10 relaxation, 2 runs (12 atoms): 9 s (120 k-points, 2 steps) and 17 s (81 k-points, 8 steps) on 16 vCPUs (AMD EPYC).", "Our DFT code, r²SCAN+rVV10 single point with band energies, 2 runs (12 atoms, 80 k-points): 16 s (bands at 100 k-points) and 18 s (bands at 38 k-points) on 16 vCPUs.", "Our DFT code, r²SCAN+rVV10 single point with band energies, 2 runs (12 atoms, 80 k-points, bands at 15 k-points): 13 to 22 s each on 4 vCPUs (Intel Xeon).", "Our DFT code, r²SCAN+rVV10+SOC single point with band energies (12 atoms, 48 k-points, bands at 11 k-points): 16 s on 16 vCPUs (AMD EPYC).", "Together these used 29 vCPU-minutes."]}}